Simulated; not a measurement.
{"formula": "LaB3O6", "space_group": "C2/c", "property": "relaxed structure and formation energy", "method": {"name": "r²SCAN", "program": "dft", "known_error": "On oxides and halides in our tests, it missed measured formation enthalpies by 0.07 eV per atom and volumes by 1% on average. Its competing phases and elements may have used one too. Put on one zero, their energies agreed within 0.13 meV per atom in nine of ten, but about one magnetic run in fifty ended in another state."}, "notes": ["A learned potential took the relaxation's first steps, and DFT finished it. No distortion of lower symmetry was looked for, except any that an order of spins or orbitals brings, so the crystal may be unstable against one.", "The hull is built from a list of measured and predicted phases of these elements, in the same method. Most of those were relaxed by a learned potential and then loosely by DFT, which in a few left the potential's cell as it was.", "A label such as B1 counts that element's sites, in the structure's order.", "The formation energy is relative to double hcp La, α-rhombohedral B and O₂ molecules.", "The gap in r²SCAN is typically 20 to 30% too narrow, by our tests."], "structure": {"cell": {"a": 9.943, "b": 8.177, "c": 6.515, "beta": 127.09}, "sites": [["La", "4e", 0, 0.1994, 0.25], ["B", "4e", 0, 0.7784, 0.25], ["B", "8f", 0.2264, 0.4304, 0.08], ["O", "8f", 0.1029, 0.3123, 0.9893], ["O", "8f", 0.1062, 0.1142, 0.7163], ["O", "8f", 0.2012, 0.4162, 0.4957]], "relaxed_in": "r²SCAN", "before_relaxation": {"source": "a measured one from the Crystallography Open Database", "space_group": "C2/c", "cell": {"a": 9.949, "b": 8.161, "c": 6.499, "beta": 127.06}, "sites": [["La", "4e", 0, 0.199, 0.25], ["B", "4e", 0, 0.769, 0.25], ["B", "8f", 0.228, 0.434, 0.087], ["O", "8f", 0.103, 0.314, 0.993], ["O", "8f", 0.105, 0.115, 0.724], ["O", "8f", 0.203, 0.416, 0.497]]}}, "values": {"formation_energy_eV_per_atom": -2.978, "energy_above_hull_meV_per_atom": 7, "cohesive_energy_eV_per_atom": 6.93, "band_gap_eV": 5.43, "gap_is_direct": false, "least_direct_gap_eV": 5.47, "density_g_per_cm3": 4.2, "volume_Å3_per_atom": 10.56, "magnetic_order": "none", "dimensions_of_bonding": 3, "is_polar": false, "nearest_neighbours_Å": {"B–O": 1.33, "La–O": 2.42}, "neighbours": {"La": "10 O at 2.42 to 2.83 Å", "B1": "4 O (2 at 1.45 and 2 at 1.49 Å)", "B2": "3 O (1 at 1.33, 1 at 1.38 and 1 at 1.41 Å)", "O1": "2 B at 1.38 and 1.45 Å (133° apart) and 1 La at 2.62 Å", "O2": "2 B at 1.41 and 1.49 Å (124° apart) and 2 La at 2.64 and 2.83 Å", "O3": "1 B at 1.33 Å and 2 La at 2.42 and 2.55 Å"}, "shortest_distances_of_other_pairs_Å": {"La–B": 3.14}, "lowest_mixture_of_other_formulas": [{"formula": "La4B14O27", "space_group": "C2/c", "share_of_atoms": 0.9, "formation_energy_eV_per_atom": -2.945, "structure_is_from": "the Materials Project"}, {"formula": "LaBO3", "space_group": "Pnma", "share_of_atoms": 0.1, "formation_energy_eV_per_atom": -3.343, "structure_is_from": "the Materials Project"}], "energy_above_that_mixture_meV_per_atom": 7}, "measured": ["Measured at an unlisted temperature: a = 9.949 Å, b = 8.161 Å, c = 6.499 Å and β = 127.06° (Ysker and Hoffmann, Naturwissenschaften 57, 129, 1970; COD 1510925). The relaxed volume is 0.3% larger. In the measured cell, the relaxed fractional coordinates put every atom within 0.08 Å of its measured place.", "Measured: density 4.219 g/cm³ (single crystal, calculated from X-ray cell).", "Measured: density 4.18 g/cm³ (monoclinic, single crystal).", "Measured: volume 10.53 Å³/atom (diffraction).", "Measured: volume 10.60 Å³/atom (diffraction)."], "notes_on_the_results": {"notes": ["Through its 10 O, La shares edges with 4 La and 5 B, and corners with 6 B. Through its 4 O, B1 shares edges with 3 La, and corners with 4 B (B–O–B 124 to 133°). Through its 3 O, B2 shares an edge with 1 La, and corners with 3 La and 2 B (B–O–B 124 to 133°).", "Another structure of this formula, one from the Materials Project in space group P2_1/c, lies 5 meV per atom below the crystal, which counts as a tie, and its volume is about 14% smaller.", "The relaxed crystal is itself among the listed phases, one from the Materials Project, and the Materials Project or the COD lists a sample in its space group.", "No moments survive from a start with parallel spins.", "The band gap is indirect, from a point near k = (0, 0.58, 0) to Γ. The least direct gap lies at Γ. Here k is in the reciprocal axes of the conventional cell."]}, "run_times": {"relaxation_and_ground_state": ["r²SCAN single point, 2 runs (20 atoms): 11 s (48 k-points, spin-polarised) and 13 s (192 k-points) on 4 vCPUs.", "r²SCAN relaxation (20 atoms, 48 k-points, 6 steps): 9 s on 4 vCPUs (Intel Xeon 6975P-C).", "r²SCAN single point with band energies (20 atoms, 48 k-points, bands at 97 k-points): 6 s on 16 vCPUs (AMD EPYC).", "r²SCAN single point with band energies (20 atoms, 48 k-points, bands at 14 k-points): 7 s on 4 vCPUs (Intel Xeon 6975P-C).", "Together these used 4.3 vCPU-minutes."]}}